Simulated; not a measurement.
{"formula": "GeTe", "space_group": "R3m", "property": "surface energy and band edges", "of": {"face": "(1 0 -1 1)", "terminations": ["half a plane of Ge, with Te at 1.82 Å beneath it as cut", "half a plane of Ge, with Te at 1.60 Å beneath it as cut"]}, "method": {"name": "r²SCAN+rVV10 on a slab", "program": "dft"}, "notes": ["The cut leaves half of one plane on each side, and a face that ends in a whole plane can have very different values.", "The cut breaks 18.9 Ge–Te (2.81 to 3.23 Å) bonds per nm², for the two new faces together.", "The slab's two sides differ, so its energy and stress are their means, and any pair of numbers is in the order of the terminations.", "The slab is bare and stoichiometric. A learned potential (PET-OMat) chose its cut.", "The values leave out spin–orbit coupling.", "The remaining notes are on the crystal's structure and ground state.", "A real form can lie above another if it is made at high pressure or temperature. DFT can also misrank two forms, as r²SCAN puts rutile above anatase, and hcp Co above bcc.", "Without spin–orbit coupling, a narrow gap in r²SCAN+rVV10 of a compound of Sb, Te, Hg or Tl can be too wide as well as too narrow."], "caution": "Some of these results are doubtful; see the notes after them.", "structure": {"cell": {"a": 4.172, "c": 10.811}, "sites": [["Ge", "3a", 0, 0, 0], ["Te", "3a", 0, 0, 0.4677]], "relaxed_in": "r²SCAN+rVV10", "starting_structure": "a calculated one from the Materials Project", "slab": {"atoms": 28, "thickness_A": 24.0, "surface_cell": {"a": 4.17, "b": 7.6, "gamma": 90.0}}}, "values": {"mean_surface_energy_J_per_m2": null, "ionisation_energy_eV": null, "electron_affinity_eV": null}, "ground_state": {"method": "r²SCAN+rVV10", "program": "dft", "energy_above_hull_meV_per_atom": 24, "magnetic_order": "none"}, "notes_on_the_results": {"notes": ["As cut, the slab has an electric field inside, from a polar cut or from charge that passes between its sides, and it wasn't relaxed. Another termination of this face needn't have one. Such a field tilts a slab's levels, and makes its energy depend on its thickness. So its figures are unreliable, and none is given as a value.", "The remaining notes are on the crystal's structure and ground state.", "The crystal lies 24 meV per atom above another structure of this formula, one from Alexandria in space group R-3m, whose strongest bonds, judged by their lengths, form layers."], "on_the_method": {"known_error": "None applies, since it gives no value."}}, "run_times": {"this_property": ["The learned potential PET-OMat, first guess at the structure, which DFT may not use (2 atoms): 10 s on 4 vCPUs (AMD EPYC).", "The learned potential PET-OMat, screening and relaxations of candidate slabs, 6 runs (at most 128 atoms): from 15 s (1 face) to 59 s (13 faces) on 16 vCPUs, summing to 3.1 min.", "r²SCAN+rVV10 single point, 12 runs (cell with vacuum): from 15 s (14 atoms, 49 k-points) to 5.2 min (44 atoms, 20 k-points) on 16 vCPUs (AMD EPYC), summing to 17 min.", "r²SCAN+rVV10 single point, 12 runs: from 7 s (2 atoms, 490 k-points) to 1.7 min (4 atoms, 1,976 k-points) on 4 vCPUs (AMD EPYC), summing to 7.0 min.", "r²SCAN+rVV10 relaxation in a fixed cell, 4 runs (cell with vacuum): from 2.1 min (16 atoms, 24 k-points, 5 steps) to 17 min (44 atoms, 12 k-points, 6 steps) on 16 vCPUs (AMD EPYC), summing to 31 min.", "r²SCAN+rVV10 single point with band energies, 2 runs (cell with vacuum): 2.6 min (22 atoms, 35 k-points, bands at 35 k-points) and 9.6 min (44 atoms, 20 k-points, bands at 20 k-points) on 16 vCPUs.", "r²SCAN+rVV10 single point with band energies (2 atoms, 7×7×7 k-mesh, bands at 1 k-point): 4 s on 4 vCPUs (AMD EPYC).", "HSE06 single point with band energies (2 atoms, 7×7×7 k-mesh, bands at 8 k-points): 58 s on 16 vCPUs (Intel Xeon).", "HSE06 single point, 2 runs (cell with vacuum): 3.3 min (16 atoms, 12 k-points) and 23 min (32 atoms, 6 k-points) on 16 vCPUs (AMD EPYC).", "Together these used 25 vCPU-hours.", "These runs were for 7 cuts of its faces together."]}}